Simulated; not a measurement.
{"formula": "Ba4AuZn", "space_group": "P4/mmm", "property": "Mössbauer parameters", "of": {"nucleus": "197Au"}, "method": {"name": "r²SCAN+rVV10", "program": "dft", "known_error": "Those of linear gold(I) were 11 to 38% too small, and those of square-planar gold(III) up to 1.9 mm/s off, most of all where the measured one is near zero. These runs use the DFT code's usual PAW data, as the ground state did."}, "notes": ["The hyperfine field rests on the calculated magnetic order, leaves out its orbital and dipolar parts, which can be as large, and isn't given as a value. It has hardly been tested at this nucleus, and may be several times off.", "Spin–orbit coupling is left out, which can move the gradients at and beside Au. In our tests it moved some heavy elements' by next to nothing, and Bi's in Bi₂Se₃ by over half.", "The gradients are those of the magnetic state, whose order, uneven filling of the orbitals or slight distortion can give a site a gradient or an asymmetry that the structure's symmetry forbids.", "The line was fitted to shifts from −1.47 to +2.45 mm/s, so one outside that range may be further off."], "caution": "The crystal's structure or ground state is in some doubt; see the notes after the results.", "values": {"sites": {"Au": {"isomer_shift_mm_per_s": null, "quadrupole_splitting_mm_per_s": 0.26, "Vzz_1e21_V_per_m2": 2.41, "asymmetry": 0, "Vzz_axis": "along c", "contact_hyperfine_field_T": null}}}, "structure": {"cell": {"a": 4.056, "c": 15.2}, "sites": [["Ba", "2g", 0, 0, 0.3735], ["Ba", "2h", 0.5, 0.5, 0.1223], ["Au", "1a", 0, 0, 0], ["Zn", "1d", 0.5, 0.5, 0.5]], "relaxed_in": "r²SCAN+rVV10", "starting_structure": "a calculated one from the Alexandria database"}, "ground_state": {"method": "r²SCAN+rVV10", "program": "dft", "energy_above_hull_meV_per_atom": 2, "magnetic_order": "ferromagnetic", "kind_of_order_is_decided_in_this_method": false}, "notes_on_the_results": {"notes": ["The parameters are for atoms at rest. Velocities are for the γ ray of 77.3 keV. The splitting has the sign of eQVzz, for the ground level's tabulated quadrupole moment Q of +547 mb (Stone, IAEA, INDC(NDS)-0833, 2021).", "At Au the isomer shift comes out as +7.26 mm/s.", "At Au, a coarser mesh of k-points changes the quadrupole splitting by 0.01 mm/s.", "At Au the calculation gives a contact hyperfine field of +1.0 T, counted as positive along the crystal's net spin moment.", "The isomer shift is against a source in Pt, from the density at the nucleus by a straight line that is fitted to the measured shifts of 12 sites. It misses those by nearly a fifth of their range, so the shift isn't given as a value.", "The remaining notes are on the crystal's structure and ground state.", "The magnetic order is undecided, since no order with opposed spins was tried. DFT often gives a metal weak moments that the real one lacks, so this one's may not be real."]}, "run_times": {"this_property": ["r²SCAN+rVV10 single point with electric field gradients (6 atoms, 1,568 k-points, spin-polarised): 6.4 min on 4 vCPUs (Intel Xeon).", "r²SCAN+rVV10 single point with electric field gradients on a coarser k-mesh as a check (6 atoms, 726 k-points, spin-polarised): 2.9 min on 4 vCPUs (Intel Xeon).", "Together these used 37 vCPU-minutes."]}}